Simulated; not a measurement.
{"formula": "Ti4Sb2P", "space_group": "Pbam", "property": "relaxed structure and formation energy", "method": {"name": "r²SCAN", "program": "dft", "known_error": "On compounds other than oxides and halides in our tests, it missed measured formation enthalpies by 0.06 eV per atom and volumes by 1.6% on average. Its competing phases and elements may have used any of our builds. Put on one zero, their energies agreed within 0.13 meV per atom in nine of ten, but about one magnetic run in fifty ended in another state."}, "notes": ["A learned potential took the relaxation's first steps, and DFT finished it. No distortion of lower symmetry was looked for, except any that an order of spins or orbitals brings, so the crystal may be unstable against one.", "The values with spin–orbit coupling rest on a further run, with no atom moved. All the others leave it out.", "The hull is built from a list of measured and predicted phases of these elements, in the same method. Most of those were relaxed by a learned potential and then loosely by DFT, which in a few left the potential's cell as it was.", "In our tests the cohesive energies of 22 transition metals missed by 0.4 eV per atom on average, and a compound carries its elements' errors in proportion.", "The states at the Fermi level are averaged over about 0.1 eV.", "A label such as Ti1 counts that element's sites, in the structure's order.", "Our list of phases has no other structure of this formula, so none was compared."], "structure": {"cell": {"a": 7.123, "b": 10.294, "c": 3.638}, "sites": [["Ti", "4g", 0.1958, 0.0751, 0], ["Ti", "4h", 0.1373, 0.7922, 0.5], ["Sb", "4g", 0.0765, 0.3455, 0], ["P", "2b", 0, 0, 0.5]], "relaxed_in": "r²SCAN", "before_relaxation": {"source": "a calculated one from the Alexandria database", "space_group": "Pbam", "cell": {"a": 7.195, "b": 10.332, "c": 3.596}, "sites": [["Ti", "4g", 0.1944, 0.0772, 0], ["Ti", "4h", 0.1373, 0.792, 0.5], ["Sb", "4g", 0.0765, 0.3487, 0], ["P", "2b", 0, 0, 0.5]]}}, "values": {"formation_energy_eV_per_atom": -0.757, "energy_above_hull_meV_per_atom": 99, "cohesive_energy_eV_per_atom": 4.64, "band_gap_eV": 0.0, "states_at_fermi_level_per_eV_per_atom": 0.8, "unenhanced_sommerfeld_coefficient_mJ_per_K2_per_mol_of_atoms": 1.89, "density_g_per_cm3": 5.8, "volume_Å3_per_atom": 19.06, "magnetic_order": "none", "formation_energy_with_spin_orbit_eV_per_atom": -0.756, "band_gap_with_spin_orbit_eV": 0.0, "states_at_fermi_level_with_spin_orbit_per_eV_per_atom": 0.8, "dimensions_of_bonding": 3, "is_polar": false, "nearest_neighbours_Å": {"Ti–P": 2.35, "Ti–Sb": 2.76}, "neighbours": {"Ti1": "2 P at 2.42 Å (98° apart), 3 Sb (1 at 2.83, 1 at 2.87 and 1 at 2.91 Å) and 7 Ti at 3.12 to 3.46 Å", "Ti2": "1 P at 2.35 Å, 4 Sb (2 at 2.76 and 2 at 2.79 Å) and 6 Ti (2 at 3.12, 2 at 3.29 and 2 at 3.46 Å)", "Sb": "7 Ti at 2.76 to 2.91 Å", "P": "6 Ti (2 at 2.35 and 4 at 2.42 Å) [PTi₆ octahedron, angles 82 to 98°]"}, "shortest_distances_of_other_pairs_Å": {"Sb–Sb": 3.36}, "lowest_mixture_of_other_formulas": [{"formula": "Ti10Sb6P", "space_group": "P-31m", "share_of_atoms": 0.56, "formation_energy_eV_per_atom": -0.717, "structure_is_by_analogy": true}, {"formula": "Ti2SbP", "space_group": "P6_3/mmc", "share_of_atoms": 0.264, "formation_energy_eV_per_atom": -1.015, "structure_is_from": "the Materials Project"}, {"formula": "Ti5SbP2", "space_group": "I4/mcm", "share_of_atoms": 0.176, "formation_energy_eV_per_atom": -1.059, "structure_is_by_analogy": true}], "energy_above_that_mixture_meV_per_atom": 99}, "notes_on_the_results": {"notes": ["The formation energy is relative to ω-Ti (lower in r²SCAN than its usual form), rhombohedral Sb and black P (measured enthalpies usually start from red P or else from white P, which lies higher).", "No lower state came from starting with parallel or opposed spins."]}, "run_times": {"relaxation_and_ground_state": ["r²SCAN single point, 9 runs (14 atoms): from 27 s (120 k-points, light settings) to 64 s (120 k-points, spin-polarised, light settings) on 4 vCPUs (Intel Xeon), summing to 6.8 min.", "r²SCAN single point, 2 runs (14 atoms): 12 s (336 k-points) and 31 s (120 k-points, spin-polarised, light settings) on 16 vCPUs (Intel Xeon).", "r²SCAN relaxation (14 atoms, 144 k-points, 7 steps): 19 s on 16 vCPUs (Intel Xeon).", "r²SCAN single point with band energies (14 atoms, 168 k-points, bands at 170 k-points): 13 s on 16 vCPUs (Intel Xeon).", "r²SCAN single point with density of states (14 atoms, 72 k-points, 576-point k-mesh for the density of states): 19 s on 16 vCPUs (Intel Xeon).", "r²SCAN+SOC single point with density of states (14 atoms, 72 k-points, 576-point k-mesh for the density of states): 49 s on 16 vCPUs (Intel Xeon).", "Together these used 65 vCPU-minutes."]}}